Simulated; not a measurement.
{"formula": "Ca4GeN4", "space_group": "P2_1/c", "property": "elastic stiffness", "method": {"name": "r²SCAN, from the stresses under strains of about 1% with the atoms relaxed, at 0 K", "program": "dft", "known_error": "In our tests of r²SCAN on semiconductors and insulators without moments, the bulk modulus was typically 6% from the measured one (167 crystals), and the shear modulus 4%, mostly too high (57)."}, "notes": ["The constants are the independent ones, in Voigt's notation, with x along a and y in the plane of a and b.", "The first three moduli are a polycrystal's, as Hill's means of Reuss's and Voigt's bounds, and they give the sound speeds and the Debye temperature. The hydrostatic bulk modulus is a single crystal's, in the limit of zero pressure. The minimum conductivity is Cahill's estimate of what vibrations alone would carry in the same solid fully disordered, at high temperature, and isn't the crystal's.", "An elastically stable crystal can still have unstable vibrations.", "The remaining notes are on the crystal's structure and ground state.", "The gap in r²SCAN is typically 20 to 30% too narrow, by our tests."], "structure": {"cell": {"a": 9.232, "b": 6.027, "c": 11.107, "beta": 116.35}, "sites": [["Ca", "4e", 0.0476, 0.0766, 0.3793], ["Ca", "4e", 0.155, 0.0837, 0.1547], ["Ca", "4e", 0.3533, 0.656, 0.2303], ["Ca", "4e", 0.4222, 0.2443, 0.4557], ["Ge", "4e", 0.2304, 0.6405, 0.4473], ["N", "4e", 0.0884, 0.7466, 0.5144], ["N", "4e", 0.1643, 0.0846, 0.8135], ["N", "4e", 0.3024, 0.612, 0.8839], ["N", "4e", 0.4036, 0.5188, 0.6096]], "relaxed_in": "r²SCAN", "starting_structure": "a measured one from the Crystallography Open Database"}, "values": {"bulk_modulus_GPa": 90.7, "shear_modulus_GPa": 53.4, "young_modulus_GPa": 134, "poisson_ratio": 0.25, "elastically_stable": true, "elastic_constants_GPa": {"C11": 165, "C12": 56.3, "C13": 64.6, "C22": 184, "C23": 37.3, "C33": 156, "C44": 40.9, "C55": 63.4, "C66": 58.7, "C15": 5.4, "C25": 8.4, "C35": 6.1, "C46": 15.3}, "density_g_per_cm3": 3.47, "hydrostatic_bulk_modulus_GPa": 90.1, "bulk_modulus_bounds_GPa": [90.1, 91.3], "shear_modulus_bounds_GPa": [51.1, 55.7], "universal_anisotropy_index": 0.47, "bulk_over_shear_modulus": 1.7, "young_moduli_along_x_y_z_GPa": [128, 163, 129], "linear_compressibilities_along_x_y_z_per_TPa": [3.2, 3.64, 4.27], "longitudinal_sound_speed_km_per_s": 6.83, "transverse_sound_speed_km_per_s": 3.92, "mean_sound_speed_km_per_s": 4.36, "debye_temperature_K": 522, "minimum_lattice_thermal_conductivity_W_per_m_K": 1.3}, "ground_state": {"method": "r²SCAN", "program": "dft", "energy_above_hull_meV_per_atom": 0, "magnetic_order": "none"}, "run_times": {"this_property": ["r²SCAN relaxation in a fixed cell for the elastic constants, 9 runs (36 atoms, 36 k-points): from 19 s (3 steps) to 44 s (5 steps) on 16 vCPUs (AMD EPYC), summing to 4.5 min."]}}